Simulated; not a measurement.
{"formula": "C13H7Cl3O3", "space_group": "P-1", "property": "effective masses", "method": {"name": "r²SCAN+rVV10 without spin–orbit coupling or phonons, as the bare bands' conductivity masses, averaged over each edge's carriers at 300 K", "program": "The DFT code and BoltzTraP2 26.3.1"}, "notes": ["A carrier's mass is the harmonic mean over directions.", "The distance to the next band is the least at one k-point, among the states within 0.1 eV of the edge.", "A density-of-states mass gives the effective density of states at 300 K, and can lie under the conductivity mass where a band isn't parabolic.", "Values are capped at 50 mₑ. A heavier mass is only rough, and the interpolation's noise can make it far too light.", "Coordinates of k are in the reciprocal axes of the conventional cell.", "The remaining notes are on the crystal's structure and ground state.", "In a crystal of molecules, the gap in r²SCAN+rVV10 was typically 35 to 45% narrower than by G₀W₀ in our tests."], "structure": {"cell": {"a": 5.792, "b": 9.211, "c": 11.893, "alpha": 108.19, "beta": 99.18, "gamma": 93.31}, "sites": [["C", "2i", 0.0559, 0.4911, 0.3075], ["C", "2i", 0.076, 0.7073, 0.4896], ["C", "2i", 0.0891, 0.9216, 0.6717], ["C", "2i", 0.134, 0.0462, 0.3762], ["C", "2i", 0.1496, 0.2592, 0.5592], ["C", "2i", 0.1634, 0.471, 0.7401], ["C", "2i", 0.1579, 0.3615, 0.2333], ["C", "2i", 0.1735, 0.5807, 0.4208], ["C", "2i", 0.1923, 0.8012, 0.6061], ["C", "2i", 0.2245, 0.7048, 0.8935], ["C", "2i", 0.2506, 0.1344, 0.4888], ["C", "2i", 0.2659, 0.3502, 0.6756], ["C", "2i", 0.3211, 0.771, 0.0301], ["H", "2i", 0.1781, 0.9933, 0.7609], ["H", "2i", 0.2125, 0.9505, 0.3228], ["H", "2i", 0.3175, 0.7703, 0.8481], ["H", "2i", 0.3429, 0.5525, 0.4566], ["H", "2i", 0.3633, 0.7753, 0.6422], ["H", "2i", 0.4221, 0.1106, 0.526], ["H", "2i", 0.4349, 0.3252, 0.7145], ["O", "2i", 0.0186, 0.2772, 0.1253], ["O", "2i", 0.2681, 0.5516, 0.8563], ["O", "2i", 0.3532, 0.3268, 0.2567], ["Cl", "2i", 0.1707, 0.6694, 0.1078], ["Cl", "2i", 0.2783, 0.9677, 0.0824], ["Cl", "2i", 0.3767, 0.252, 0.9462]], "relaxed_in": "r²SCAN+rVV10", "starting_structure": "a measured one from the Crystallography Open Database"}, "values": {"electron_mass_mₑ": 5.4, "electron_masses_by_direction_mₑ": {"at 4° from b": 2.2, "at 14° from the normal to the ab plane": 11, "at 3° from the normal to the bc plane": "over 50"}, "electron_density_of_states_mass_mₑ": 6.9, "effective_density_of_conduction_states_at_300_K_per_cm3": 4.5e+20, "conduction_bottom_at": "zone-boundary point k = (0.5, 0.5, −0.5)", "distance_to_the_next_conduction_band_eV": 0.3, "hole_mass_mₑ": 7.9, "hole_masses_by_direction_mₑ": {"along [1−10]": 4.6, "at 26° from [110]": 7.0, "at 2° from the normal to the ab plane": "over 50"}, "hole_density_of_states_mass_mₑ": 6.2, "effective_density_of_valence_states_at_300_K_per_cm3": 3.9e+20, "valence_top_at": "zone-boundary point k = (0.5, 0.5, −0.5)", "distance_to_the_next_valence_band_eV": 0.01}, "ground_state": {"method": "r²SCAN+rVV10", "program": "dft", "energy_above_hull_meV_per_atom": 272, "magnetic_order": "none"}, "notes_on_the_results": {"notes": ["Electrons, whose edge lies at the zone-boundary point k = (0.5, 0.5, −0.5): 2.21 mₑ at 4° from b, 10.8 at 14° from the normal to the ab plane and 86 at 3° from the normal to the bc plane, with a harmonic mean of 5.38. Their density-of-states mass, with all bands and valleys, is 6.85 mₑ. At the edge's own wavevector, the next band lies 0.45 eV higher. Among the states within 0.1 eV of the edge, that vertical distance falls to about 0.30 eV.", "Holes, whose edge lies at the zone-boundary point k = (0.5, 0.5, −0.5): 4.56 mₑ along [1−10], 7.01 at 26° from [110] and 51 at 2° from the normal to the ab plane, with a harmonic mean of 7.86. Their density-of-states mass, with all bands and valleys, is 6.23 mₑ. At the edge's own wavevector, the next band lies 0.17 eV lower. Among the states within 0.1 eV of the edge, that vertical distance falls to about 0.01 eV."], "on_the_method": {"known_error": "We have no test on crystals of molecules or on bands as narrow as its electrons' and holes', whose masses depend strongly on the functional, and whose real carriers often hop as small polarons."}}, "run_times": {"this_property": ["r²SCAN+rVV10 single point with band energies, 4 runs (52 atoms, 16 k-points): from 24 s (bands at 50 k-points) to 1.8 min (bands at 320 k-points) on 16 vCPUs (Intel Xeon), summing to 4.8 min.", "BoltzTraP2, band interpolation and Boltzmann transport (52 atoms, 4 bands, 310 irreducible k-points): 2 s on 4 vCPUs (AMD EPYC).", "Together these used 78 vCPU-minutes."]}}